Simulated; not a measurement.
{"formula": "CrOCl", "space_group": "Pmmn", "property": "the elastic constants, and the bulk, shear and Young's moduli", "method": {"name": "small strains, starting from the crystal as relaxed in rVV10", "program": "VASP 6.6.1", "run_in": "rVV10", "as_run": ["VASP strained the relaxed crystal, in rVV10."], "by_quantity": ["bulk modulus: rVV10, Hill's mean"], "in_general": "The cell is strained slightly along each independent direction, its atoms are relaxed, and the elastic constants are read from the stresses, in the ground state's own method and magnetic order. The moduli are Hill's means for a dense polycrystal at 0 K. They say how a perfect crystal gives at first, and nothing of when it yields or breaks. Our DFT code, VASP or ABINIT gives the forces and stresses, and our own scripts fit the constants to them. Outside our DFT code they also relax the atoms, and they correct VASP's stress for its cutoff."}, "notes": ["VASP strained the relaxed crystal, in rVV10."], "caution": "Some of these results are doubtful; see the notes after them.", "values": {"bulk_modulus_in_GPa": 49, "shear_modulus_in_GPa": 32, "Young's_modulus_in_GPa": 79}, "structure": {"origin_choice": 2, "cell": {"a": 3.202, "b": 3.894, "c": 7.671}, "sites": [["Cr", "2a", 0.25, 0.25, 0.1117], ["O", "2b", 0.25, 0.75, 0.0564], ["Cl", "2b", 0.25, 0.75, 0.666]], "relaxed_in": "rVV10", "starting_structure": "a calculated one from the Materials Project"}, "notes_on_the_results": {"notes": ["Elastic constants in GPa (atoms relaxed under strains of about 1%, x along a and y in the plane of a and b, averaged over magnetic domains): C₁₁ = 151, C₁₂ = 31.1, C₁₃ = 19.4, C₂₂ = 239, C₂₃ = 16.5, C₃₃ = 38.9, C₄₄ = 15.9, C₅₅ = 16.7, C₆₆ = 45.9.", "A polycrystal, by Hill's mean: bulk modulus 48.8 GPa, shear modulus 32.2 GPa, Young's modulus 79.1 GPa, Poisson's ratio 0.23. The crystal is so anisotropic that the mean is only a rough guide, since Reuss's and Voigt's bounds put the bulk modulus between 35.0 and 62.6 GPa and the shear modulus between 24.5 and 39.9 GPa."]}, "run_times": {"this_calculation": ["The learned potential PET-OMat, finite-difference Hessian to precondition DFT's relaxation, 9 runs (12 atoms): 8 to 11 s each on 4 vCPUs (AMD EPYC), summing to 94 s.", "VASP, rVV10 relaxation in a fixed cell for the elastic constants, 9 runs (12 atoms, 96 k-points, spin-polarised): from 6.5 min (3 steps) to 19 min (4 steps) on 16 vCPUs, summing to 1.7 h.", "Together these used 28 vCPU-hours."]}}